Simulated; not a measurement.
{"formula": "Ca2MnIr3Ge4", "space_group": "P-4m2", "property": "Bader charges", "method": {"name": "r²SCAN, with Bader's analysis of the density", "program": "our DFT code", "known_error": "In our tests on over 100 crystals, our DFT code's and VASP's mean charges of an element differed by 0.01 e in the median, and by about 0.3 e at most, in perchlorates, where our DFT code's match a calculation with all the electrons."}, "notes": ["Sites are numbered by element in the order of the structure's list, and are given only where an element's atoms differ by 0.05 e or more.", "A Bader charge is not an oxidation state: in a salt it's usually smaller, and in an alloy it also counts how the atoms share the space.", "Our own script averages the atoms' charges, and gives any maximum of the density on a bond between two like atoms of a non-metal or metalloid to those atoms.", "Electrons between the atoms, as in an electride, count as an atom's unless the density has a maximum there.", "The values leave out spin–orbit coupling.", "The remaining notes are on the crystal's structure and ground state.", "r²SCAN can give a metal moments that are too large, or that the real one lacks, and can choose the wrong order."], "caution": "The crystal's structure or ground state is in some doubt; see the notes after the results.", "values": {"mean_charges_e": {"Ca": 1.43, "Mn": 0.64, "Ir": -1.27, "Ge": 0.08}, "charges_of_unlike_sites_e": {"Ir1": -1.17, "Ir2": -1.32, "Ge1": 0.45, "Ge2": 0.46, "Ge3": -0.29}, "mean_basin_volumes_Å3": {"Ca": 13.2, "Mn": 13.4, "Ir": 24.6, "Ge": 16.9}}, "structure": {"cell": {"a": 4.148, "c": 10.54}, "sites": [["Ca", "2g", 0, 0.5, 0.2518], ["Mn", "1a", 0, 0, 0], ["Ir", "1b", 0.5, 0.5, 0], ["Ir", "2g", 0, 0.5, 0.6273], ["Ge", "1c", 0.5, 0.5, 0.5], ["Ge", "1d", 0, 0, 0.5], ["Ge", "2g", 0, 0.5, 0.8624]], "relaxed_in": "r²SCAN", "starting_structure": "a calculated one from the Alexandria database"}, "ground_state": {"method": "r²SCAN", "program": "our DFT code", "energy_above_hull_meV_per_atom": 71, "magnetic_order": "antiferromagnetic"}, "notes_on_the_results": {"notes": ["The remaining notes are on the crystal's structure and ground state.", "In its magnetic order, a distortion shifts atoms by up to 0.01 Å, which is averaged out in the structure that is given."]}, "run_times": {"this_property": ["Our DFT code, r²SCAN single point with Bader charges (20 atoms, 288 k-points, spin-polarised): 90 s on 16 vCPUs (AMD EPYC)."]}}